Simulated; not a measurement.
{"formula": "Cs2SrCoF6", "space_group": "Fm-3m", "property": "refractive index and optical absorption", "method": {"name": "r²SCAN+U by independent particles, moved to HSE06's gap, without excitons, local fields, phonons or spin–orbit coupling", "program": "dft", "known_error": "We have no test on magnets, and in our tests on 54 other crystals with direct gaps over 1.2 eV, it missed the refractive index measured below the gap by 3% on average."}, "notes": ["In a magnet one shift for all transitions is crude, and those within an ion's own shell, which colour many such crystals, are missing. Its magnetic order, with its orbitals, has less symmetry than the given structure, and so adds to any difference between polarisations. Domains, or warmth, would average that part out.", "The onsets share the error of HSE06's gap. In our tests on 44 magnetic insulators of 3d metals, HSE06 missed the measured gap, mostly an edge of absorption, by 0.7 eV on average, and was usually too wide.", "The remaining notes are on the crystal's structure and ground state.", "In our tests on five chlorides and bromides, the gap in r²SCAN with a U was up to 1.5 eV too narrow. We have tested no fluoride, whose gap may be several eV too narrow.", "r²SCAN+U can choose the wrong magnetic order, or give one to a crystal that really has none.", "With a U, an order of the d orbitals can distort a crystal far more than it really does."], "caution": "The crystal's structure or ground state is in some doubt; see the notes after the results.", "values": {"refractive_index_at_long_wavelengths": 1.54, "electronic_permittivity": 2.37, "refractive_index_at_589_nm": 1.55, "abbe_number": 83, "onset_of_direct_absorption_at_1_per_μm_eV": 7.69, "onset_above_band_gap_eV": 2.57, "onset_of_direct_absorption_at_10_per_μm_eV": 8.06, "direct_absorption_at_589_nm_per_μm": 0, "efficiency_of_an_ideal_solar_cell_0.5_μm_thick_by_direct_absorption_percent": 0.0}, "structure": {"cell": {"a": 8.943}, "sites": [["Cs", "8c", 0.25, 0.25, 0.25], ["Sr", "4a", 0, 0, 0], ["Co", "4b", 0.5, 0.5, 0.5], ["F", "24e", 0.2686, 0, 0]], "relaxed_in": "r²SCAN+U (U = 2.3 eV on Co)", "starting_structure": "a calculated one from the Alexandria database"}, "ground_state": {"method": "r²SCAN+U", "program": "dft", "energy_above_hull_meV_per_atom": 14, "magnetic_order": "ferromagnetic", "kind_of_order_is_decided_in_this_method": false}, "notes_on_the_results": {"notes": ["Every transition is moved up by 1.12 eV, which makes the least direct gap 5.19 eV, as in HSE06. The band gap in HSE06 is 5.13 eV, and without phonons nothing is absorbed between the two.", "The transition across r²SCAN+U's least direct gap, at Γ, is forbidden or nearly so: its Kane energy 2|p|²/m is under 0.01 eV. No transition at that point up to 3.0 eV higher has a mean Kane energy of 1 eV.", "Direct absorption that is under 1 per μm, but can still matter in a thick piece, begins at the least direct gap of 5.19 eV.", "The polarisations' onsets lie close together: their spread, from where one reaches 1 per μm to where all do, is 0.03 eV.", "Up to 12 eV, the mean ε₂, smoothed by 0.1 eV, has peaks of 0.35 at 8.1 eV, 0.91 at 9.2 eV, 1.4 at 10.0 eV and 3.0 at 10.9 eV.", "The remaining notes are on the crystal's structure and ground state.", "The crystal's relaxation began in space group I4/mmm with 10 atoms in the primitive cell, and ended within 0.03 Å of the higher symmetry of space group Fm-3m.", "The magnetic order is undecided, since the lowest states are too close to rank with confidence."]}, "run_times": {"this_property": ["HSE06 single point with band energies (10 atoms, 3×3×3 k-mesh, bands at 4 k-points, spin-polarised): 28 s on 16 vCPUs (Intel Xeon).", "r²SCAN+U single point with independent-particle optics (10 atoms, 6×6×6 k-mesh, 91 bands, k·p interpolation between the k-points, spin-polarised): 1.9 min on 4 vCPUs (Intel Xeon).", "r²SCAN+U single point with independent-particle optics (10 atoms, 6×6×6 k-mesh, 1 k-point for the optics, 30 empty bands, spin-polarised): 67 s on 4 vCPUs (Intel Xeon).", "Together these used 19 vCPU-minutes."]}}